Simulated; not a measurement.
{"formula": "Ag2ZnSnTe2S2", "space_group": "Fmm2", "property": "dielectric response", "method": {"name": "r²SCAN perturbation theory for the field, and r²SCAN+rVV10 finite displacements for the vibrations, at 0 K", "program": "dft", "known_error": "In our tests against measurements, in r²SCAN, electronic permittivities were typically 5% off (81 crystals)."}, "notes": ["HSE06, or a U, can also open a gap in a crystal that is really a metal, and an insulator's response then doesn't apply to it.", "The remaining notes are on the crystal's structure and ground state.", "The ground state's two gaps alone don't show whether spin–orbit coupling has inverted the bands.", "r²SCAN+rVV10 puts Cu's and Ag's filled d levels too high, so such a compound's gap is typically 0.6 to 1.1 eV too narrow, and can close."], "structure": {"cell": {"a": 8.039, "b": 8.58, "c": 12.425}, "sites": [["Ag", "8b", 0.25, 0.25, 0], ["Zn", "4a", 0, 0, 0.2076], ["Sn", "4a", 0, 0, 0.7222], ["Te", "8c", 0, 0.2347, 0.3451], ["S", "8d", 0.2492, 0, 0.1051]], "relaxed_in": "r²SCAN+rVV10", "starting_structure": "a calculated one from the Open Quantum Materials Database"}, "values": {"static_permittivity": null, "electronic_permittivity": null, "ionic_permittivity": null, "refractive_index": null, "principal_refractive_indices": null, "birefringence": null, "reflectance_below_the_gap": null, "electronic_polarisability_Å3_per_formula_unit": null, "static_permittivity_tensor": null, "electronic_permittivity_tensor": null, "born_charges_e": null, "infrared_active_frequencies_cm-1": null, "permittivity_that_each_adds": null, "other_optical_frequencies_cm-1": null, "highest_polar_longitudinal_frequency_cm-1": null}, "ground_state": {"method": "r²SCAN+rVV10", "program": "dft", "energy_above_hull_meV_per_atom": 114, "magnetic_order": "none"}, "notes_on_the_results": {"notes": ["No permittivity is given. In r²SCAN+rVV10 the crystal has no gap, so it screens a steady field completely.", "The crystal has no gap in r²SCAN+rVV10, and a separate run found one of 0.19 eV in HSE06. Band gap in HSE06, with spin–orbit coupling: 0.23 eV, against 0.19 eV without it. With it the least direct gap is 0.30 eV."]}}